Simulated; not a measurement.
{"material": "Fd-3m Bi₂Ir₂O₇(100) on Pm-3m FeNi₃(100)", "family": "joints between two conductors", "design": {"substrate": "FeNi3", "film": "Bi2Ir2O7", "fit": 1}, "method": "One abrupt interface between two stoichiometric slabs in vacuum, at 0 K, with the film strained to the substrate. Each crystal was relaxed beforehand in r²SCAN+rVV10 in VASP. The learned potential PET-MAD ranked its faces and endings, and with D3 chose the arrangement, and but for a ferromagnet set the film's thinning and inner displacements and each slab's far face, which DFT holds as they are. r²SCAN+rVV10 in our DFT code (PAW, 480 eV, dipole correction) relaxed up to 6 Å on each side of the interface, and the same atoms of each slab alone, for up to three pairs of endings. The values are those of the pair with the highest work of separation less what its two cuts cost in the potential.", "check_against_measurements": {"summary": "The works were compared with published values for 30 pairs. The 6 pairs of solid elements, whose values rest on estimated surface energies, were 0.27 J/m² off (root mean square), but the 24 of a metal on a carbide, nitride or boride, mostly measured as liquid drops and then raised by 28% (the median by which the solid metals' calculated surface energies exceed their liquids' measured surface tensions), were 1.3 J/m² too high on average, and their differences hardly beat predicting none (1.15 against 1.26 J/m²). The work functions of 41 faces, nearly all of elements, were 0.31 eV off, and 0.11 eV too low on average. Works between other compounds, and the distance, are unchecked. About a fifth of the library was added after this comparison: most of its magnets, ordered alloys and semimetals, every crystal of over 24 atoms, and those with Pr, Nd or a noble gas.", "properties": {"work of separation": {"bar": "missed, with an error in a change of 1.18 J/m², against a bar of 0.45 and 1.44 for predicting no change", "least_change_taken_as_resolved": "1.45 J/m²"}, "contact potential": {"bar": "missed, with an error in a change of 0.41 eV, against a bar of 0.30 and 0.82 for predicting no change", "least_change_taken_as_resolved": "0.45 eV"}}}, "warnings": ["Nothing tests whether the two crystals would react, or whether this interface could be grown. Other faces, endings or oxygen contents can give very different values."], "caution": "Some of these results are doubtful; see the notes after them.", "substrate": {"formula": "FeNi3", "space_group": "Pm-3m", "lattice_lengths_A": [3.505, 3.505, 3.505], "face": "(100)", "cells_in_the_ending": 1, "outer_planes_before_relaxing": "FeNi, Ni₂ at 1.8 Å", "bare_work_function_eV": 4.84}, "film": {"formula": "Bi2Ir2O7", "space_group": "Fd-3m", "lattice_lengths_A": [10.308, 10.308, 10.308], "face": "(100)", "cells_in_the_ending": 1, "outer_planes_before_relaxing": "BiIr, O at 0.8 Å, O₅ at 1.3 Å, O at 1.7 Å", "bare_work_function_eV": 5.04}, "fit": "1 cell of Bi₂Ir₂O₇(100) on 4 of FeNi₃(100), with [01-1] along [010], in 49.1 Å² and 119 atoms; the film is strained by −3.8% and −3.8% in the plane and +3.9% along its normal", "values": {"work_of_separation_J_per_m2": 2.41, "shortest_distance_across_A": 1.84, "contact_potential_eV": 0.2}, "standard_errors": {}, "definitions": {"work_of_separation_J_per_m2": "The energy to part the interface into two relaxed slabs, with the film still strained.", "shortest_distance_across_A": "The shortest distance between an atom of the substrate and one of the film.", "contact_potential_eV": "The film's work function less the substrate's, on the bare faces that join."}, "search": ["the learned potential PET-MAD, with D3's dispersion, relaxed 32 placings of 2 pairs of endings, and has a work of separation of 3.61 J/m² for this one", "FeNi₃ ends, before relaxing and in one cell of its face, in FeNi, Ni₂ at 1.8 Å", "Bi₂Ir₂O₇ ends, before relaxing and in one cell of its face, in BiIr, O at 0.8 Å, O₅ at 1.3 Å, O at 1.7 Å", "the potential has no spin, and was given Cr in place of Fe", "in the search, ferromagnetic FeNi₃ kept its bulk's structure throughout"], "other_endings": [], "bonding": "shortest distance across 1.84 Å (O–Fe, the film's atom first); contacts within 1.17 times their covalent radii and 0.7 Å of both atoms' shortest: O–Fe 6.1 per nm² at 1.84–1.98 Å, O–Ni 4.1 per nm² at 1.94 Å, Ir–Fe 4.1 per nm² at 2.38–2.39 Å, Bi–Fe 2.0 per nm² at 2.59 Å, Ir–Ni 4.1 per nm² at 2.65 Å", "structure": {"cell_A": [[7.009, 0.0, 0.0], [0.0, 7.009, 0.0], [0.0, 0.0, 40.32]], "symbols": "Ni Ni Fe Ni Ni Ni Fe Ni Ni Ni Fe Ni Ni Ni Fe Ni Ni Ni Fe Ni Ni Ni Fe Ni Ni Ni Fe Ni Ni Ni Fe Ni Ni Ni Fe Ni Ni Ni Fe Ni Ni Ni Fe Ni Ni Ni Fe Ni Ni Ni Fe Ni Ni Ni Fe Ni Ni Ni Fe Ni Ni Ni Fe Ni Bi Ir O O O O O O O Bi Bi Ir Ir O O O O O O O Bi Bi Ir Ir O O O O O O O Bi Bi Ir Ir O O O O O O O Bi Bi Ir Ir O O O O O O O Bi Ir", "substrate_atoms": 64, "positions_from_the_learned_potential_A": [[0.0, 1.75, 6.55], [1.75, 0.0, 6.55], [0.0, 0.0, 8.3], [1.75, 1.75, 8.3], [0.0, 1.75, 10.06], [1.75, 0.0, 10.06], [0.0, 0.0, 11.81], [1.75, 1.75, 11.81], [0.0, 1.75, 13.56], [1.75, 0.0, 13.56], [0.0, 0.0, 15.31], [1.75, 1.75, 15.31], [0.0, 1.75, 17.07], [1.75, 0.0, 17.07], [0.0, 0.0, 18.82], [1.75, 1.75, 18.82], [0.0, 5.26, 6.55], [1.75, 3.5, 6.55], [0.0, 3.5, 8.3], [1.75, 5.26, 8.3], [0.0, 5.26, 10.06], [1.75, 3.5, 10.06], [0.0, 3.5, 11.81], [1.75, 5.26, 11.81], [0.0, 5.26, 13.56], [1.75, 3.5, 13.56], [0.0, 3.5, 15.31], [1.75, 5.26, 15.31], [0.0, 5.26, 17.07], [1.75, 3.5, 17.07], [0.0, 3.5, 18.82], [1.75, 5.26, 18.82], [3.5, 1.75, 6.55], [5.26, 0.0, 6.55], [3.5, 0.0, 8.3], [5.26, 1.75, 8.3], [3.5, 1.75, 10.06], [5.26, 0.0, 10.06], [3.5, 0.0, 11.81], [5.26, 1.75, 11.81], [3.5, 1.75, 13.56], [5.26, 0.0, 13.56], [3.5, 0.0, 15.31], [5.26, 1.75, 15.31], [3.5, 1.75, 17.07], [5.26, 0.0, 17.07], [3.5, 0.0, 18.82], [5.26, 1.75, 18.82], [3.5, 5.26, 6.55], [5.26, 3.5, 6.55], [3.5, 3.5, 8.3], [5.26, 5.26, 8.3], [3.5, 5.26, 10.06], [5.26, 3.5, 10.06], [3.5, 3.5, 11.81], [5.26, 5.26, 11.81], [3.5, 5.26, 13.56], [5.26, 3.5, 13.56], [3.5, 3.5, 15.31], [5.26, 5.26, 15.31], [3.5, 5.26, 17.07], [5.26, 3.5, 17.07], [3.5, 3.5, 18.82], [5.26, 5.26, 18.82], [1.26, 3.53, 33.77], [5.56, 0.03, 33.53], [3.72, 0.03, 33.1], [3.27, 3.53, 33.3], [5.71, 5.43, 32.64], [1.42, 1.56, 32.61], [1.42, 5.5, 32.6], [5.71, 1.65, 32.64], [0.12, 3.53, 31.94], [3.44, 5.23, 31.66], [3.44, 1.83, 31.67], [0.03, 1.79, 31.19], [0.03, 5.27, 31.19], [6.97, 0.03, 30.36], [3.46, 0.03, 30.29], [1.47, 5.0, 29.91], [5.59, 2.08, 29.88], [5.59, 4.99, 29.88], [1.47, 2.07, 29.91], [3.5, 3.54, 29.44], [5.19, 0.03, 28.73], [1.81, 0.03, 28.68], [1.77, 3.53, 28.61], [5.23, 3.54, 28.61], [6.99, 3.54, 27.75], [6.99, 0.03, 27.32], [2.05, 2.09, 27.3], [4.93, 4.98, 27.3], [4.93, 2.09, 27.3], [2.05, 4.98, 27.3], [3.49, 0.03, 26.84], [6.99, 1.81, 25.92], [6.99, 5.25, 26.0], [3.49, 5.27, 25.99], [3.49, 1.78, 25.99], [3.49, 3.53, 25.11], [6.99, 3.48, 24.05], [4.93, 1.47, 24.69], [1.99, 5.52, 24.68], [2.05, 1.47, 24.69], [5.0, 5.52, 24.68], [7.0, 0.1, 24.31], [1.89, 3.67, 23.13], [5.1, 3.67, 23.12], [5.26, 0.02, 23.41], [1.72, 0.03, 23.41], [3.49, 6.75, 22.67], [3.5, 3.51, 20.49], [5.69, 5.58, 22.01], [1.64, 1.55, 22.12], [1.3, 5.58, 22.01], [5.35, 1.54, 22.12], [0.0, 1.8, 19.58], [3.49, 1.18, 20.99], [7.01, 5.42, 20.5]], "relaxed_positions_A": [[0.0, 1.75, 6.55], [1.75, 0.0, 6.55], [0.0, 0.0, 8.3], [1.75, 1.75, 8.3], [0.0, 1.75, 10.06], [1.75, 0.0, 10.06], [0.0, 0.0, 11.81], [1.75, 1.75, 11.81], [0.0, 1.75, 13.56], [1.75, 0.0, 13.56], [-0.0, -0.01, 15.29], [1.76, 1.76, 15.3], [-0.0, 1.75, 16.97], [1.72, 0.0, 17.03], [-0.0, -0.08, 19.0], [1.71, 1.74, 18.72], [0.0, 5.26, 6.55], [1.75, 3.5, 6.55], [0.0, 3.5, 8.3], [1.75, 5.26, 8.3], [0.0, 5.26, 10.06], [1.75, 3.5, 10.06], [0.0, 3.5, 11.81], [1.75, 5.26, 11.81], [0.0, 5.26, 13.56], [1.75, 3.5, 13.56], [-0.0, 3.52, 15.33], [1.75, 5.25, 15.31], [-0.0, 5.26, 17.08], [1.76, 3.52, 17.09], [-0.0, 3.64, 19.01], [1.78, 5.29, 18.77], [3.5, 1.75, 6.55], [5.26, 0.0, 6.55], [3.5, 0.0, 8.3], [5.26, 1.75, 8.3], [3.5, 1.75, 10.06], [5.26, 0.0, 10.06], [3.5, 0.0, 11.81], [5.26, 1.75, 11.81], [3.5, 1.75, 13.56], [5.26, 0.0, 13.56], [3.5, 0.01, 15.34], [5.25, 1.76, 15.3], [3.5, 1.81, 17.11], [5.29, 0.0, 17.03], [3.5, -0.06, 18.61], [5.3, 1.74, 18.72], [3.5, 5.26, 6.55], [5.26, 3.5, 6.55], [3.5, 3.5, 8.3], [5.26, 5.26, 8.3], [3.5, 5.26, 10.06], [5.26, 3.5, 10.06], [3.5, 3.5, 11.81], [5.26, 5.26, 11.81], [3.5, 5.26, 13.56], [5.26, 3.5, 13.56], [3.5, 3.5, 15.31], [5.26, 5.25, 15.31], [3.5, 5.2, 17.04], [5.25, 3.52, 17.09], [3.5, 3.61, 19.16], [5.23, 5.29, 18.77], [1.28, 3.17, 33.85], [5.57, -0.33, 33.61], [3.73, -0.33, 33.18], [3.28, 3.17, 33.38], [5.72, 5.06, 32.72], [1.43, 1.2, 32.69], [1.43, 5.14, 32.68], [5.72, 1.29, 32.72], [0.13, 3.17, 32.02], [3.45, 4.87, 31.74], [3.45, 1.47, 31.75], [0.04, 1.43, 31.27], [0.04, 4.91, 31.26], [6.98, -0.33, 30.44], [3.47, -0.33, 30.37], [1.48, 4.64, 29.99], [5.6, 1.72, 29.96], [5.6, 4.63, 29.95], [1.48, 1.71, 29.99], [3.51, 3.18, 29.52], [5.21, -0.33, 28.81], [1.82, -0.33, 28.76], [1.78, 3.17, 28.69], [5.25, 3.18, 28.69], [7.01, 3.18, 27.83], [7.0, -0.33, 27.39], [2.06, 1.73, 27.38], [4.94, 4.62, 27.38], [4.95, 1.73, 27.38], [2.06, 4.61, 27.38], [3.5, -0.33, 26.92], [7.01, 1.45, 25.97], [7.01, 4.89, 26.02], [3.51, 4.91, 26.08], [3.51, 1.42, 26.08], [3.52, 3.17, 25.2], [7.01, 3.11, 24.16], [4.95, 1.13, 24.77], [2.0, 5.18, 24.79], [2.06, 1.12, 24.78], [5.01, 5.18, 24.79], [7.01, -0.28, 24.37], [1.91, 3.24, 23.19], [5.09, 3.23, 23.2], [5.26, -0.34, 23.49], [1.75, -0.34, 23.49], [3.51, 6.45, 22.7], [3.5, 3.05, 20.92], [5.69, 5.2, 22.18], [1.63, 1.17, 22.17], [1.33, 5.2, 22.17], [5.38, 1.17, 22.17], [-0.0, 1.8, 19.64], [3.5, 0.87, 21.02], [7.01, 5.29, 20.73]], "largest_force_eV_per_A": 0.042}, "notes_on_the_results": {"known_limit": "The crystals have begun to react or mix, which the values include, where atoms have lost at least half of their shortest bonds to their own crystal and are bonded to the other: 1 O of Bi₂Ir₂O₇ (from Ir to Ni).", "warnings": ["The interface has rearranged, moving an atom of O in Bi₂Ir₂O₇ by 2.4 Å. The work includes that, and another search could end elsewhere."]}, "run_times": ["structure search with the learned potential PET-MAD and D3 (119 atoms): 371 s on 16 vCPUs (Intel Xeon).", "r²SCAN+rVV10 relaxation of a slab in our DFT code, 5 runs (55 to 119 atoms): 59 to 2,442 s each on 16 vCPUs (AMD EPYC, Intel Xeon).", "r²SCAN+rVV10 single point of a slab in our DFT code (119 atoms): 582 s on 60 vCPUs (AMD EPYC).", "r²SCAN+rVV10 single point of a slab in our DFT code, 2 runs (55 to 64 atoms): 68 to 175 s each on 16 vCPUs (AMD EPYC)."]}